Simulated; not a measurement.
{"formula": "Cr3O5", "space_group": "C2/c", "property": "magnetocrystalline anisotropy and orbital moments", "method": {"name": "r²SCAN with spin–orbit coupling, by second variation with a local stand-in for r²SCAN's exchange–correlation kernel in the spins' response", "program": "dft", "known_error": "On 20 ferromagnetic metals in our tests, given their measured structures and orders, it had the measured easy direction for 15 and the anisotropy constant within a factor of two for 10, but another order can reverse its sign."}, "notes": ["The finest k-mesh has 1,920 points, with 95 empty bands and a smearing of 0.1 eV.", "An element's sites are numbered as they come in the structure.", "The remaining notes are on the crystal's structure and ground state.", "r²SCAN+U can choose the wrong magnetic order, or give one to a crystal that really has none."], "caution": "The crystal's structure or ground state is in some doubt; see the notes after the results.", "structure": {"cell": {"a": 9.708, "b": 5.009, "c": 6.999, "beta": 111.78}, "sites": [["Cr", "4a", 0, 0, 0], ["Cr", "8f", 0.1263, 0.4934, 0.2145], ["O", "4e", 0, 0.8005, 0.25], ["O", "8f", 0.0821, 0.3408, 0.4459], ["O", "8f", 0.1877, 0.1532, 0.1543]], "relaxed_in": "r²SCAN+U (U = 1 eV on Cr)", "starting_structure": "a calculated one from the Open Quantum Materials Database"}, "values": {"anisotropy_constant_MJ_per_m3": null}, "ground_state": {"method": "r²SCAN+U", "program": "dft", "energy_above_hull_meV_per_atom": 11, "magnetic_order": "ferromagnetic"}, "notes_on_the_results": {"notes": ["None of the figures below is given as a value, since it is an oxide or a halide that comes out as a metal, which is often false and then spoils the anisotropy.", "Spin–orbit coupling is added to the collinear state by second variation. In r²SCAN the spin moments within atomic spheres are Cr1 2.21, Cr2 2.19, O3 −0.09 μB. This calculation leaves out the U, so its moments and gap differ from the ground state's. The net spin moment gives μ₀M = 1.18 T.", "The easiest direction comes out as [0.82 0 1]. Spins along b cost 0.0172 meV per magnetic atom more, and along [−0.55 0 1], the hardest, 0.0785. The barrier between the first two is K = 0.105 MJ/m³.", "Orbital moments within atomic spheres, in second variation, with the spins along [0.82 0 1] and then along b, and positive where parallel to the atom's spin: Cr1 −0.032 and −0.025; Cr2 −0.028 and −0.029 μB.", "The remaining notes are on the crystal's structure and ground state.", "The crystal comes out as a metal with its U, which suits insulators: a U favours moments, and an order of charges or orbitals that would open a gap can be missed."]}, "run_times": {"this_property": ["r²SCAN single point with force-theorem magnetic anisotropy, 2 runs (16 atoms, 240 k-points, spin-polarised): 47 s and 2.8 min (1,920-point k-mesh for the non-self-consistent bands) on 16 vCPUs (AMD EPYC).", "pymatgen, Ewald sums of magnetic dipoles: 2 s on 4 vCPUs (Intel Xeon).", "Together these used 58 vCPU-minutes."]}}